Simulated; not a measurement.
{"formula": "Sb2P5O16", "space_group": "Pc", "property": "Bader charges", "method": {"name": "r²SCAN, with Bader's analysis of the density", "program": "our DFT code", "known_error": "In our tests on over 100 crystals, our DFT code's and VASP's mean charges of an element differed by 0.01 e in the median, and by about 0.3 e at most, in perchlorates, where our DFT code's match a calculation with all the electrons."}, "notes": ["Sites are numbered by element in the order of the structure's list, and are given only where an element's atoms differ by 0.05 e or more.", "A Bader charge is not an oxidation state: in a salt it's usually smaller, and in an alloy it also counts how the atoms share the space.", "Our own script averages the atoms' charges, and gives any maximum of the density on a bond between two like atoms of a non-metal or metalloid to those atoms.", "The values leave out spin–orbit coupling.", "The remaining notes are on the crystal's structure and ground state.", "r²SCAN can choose the wrong magnetic order, or give one to a crystal that really has none."], "caution": "The crystal's structure or ground state is in some doubt; see the notes after the results.", "values": {"mean_charges_e": {"Sb": 2.42, "P": 3.87, "O": -1.51}, "charges_of_unlike_sites_e": {"Sb1": 2.63, "Sb2": 2.22, "O1": -1.44, "O2": -1.46, "O3": -1.48, "O4": -1.49, "O5": -1.48, "O6": -1.49, "O7": -1.6, "O8": -1.59, "O9": -1.52, "O10": -1.6, "O11": -1.6, "O12": -1.51, "O13": -1.52, "O14": -1.49, "O15": -1.47, "O16": -1.47}, "mean_basin_volumes_Å3": {"Sb": 15.6, "P": 2.9, "O": 16.9}}, "structure": {"cell": {"a": 7.311, "b": 10.575, "c": 10.509, "beta": 111.26}, "sites": [["Sb", "2a", 0, 0.1222, 0], ["Sb", "2a", 0.4669, 0.3652, 0.3994], ["P", "2a", 0.1912, 0.102, 0.3428], ["P", "2a", 0.3269, 0.3908, 0.0564], ["P", "2a", 0.5838, 0.0455, 0.3632], ["P", "2a", 0.6064, 0.1911, 0.7445], ["P", "2a", 0.6705, 0.3302, 0.99], ["O", "2a", 0.0754, 0.0586, 0.4285], ["O", "2a", 0.1043, 0.0502, 0.1966], ["O", "2a", 0.1806, 0.2867, 0.9921], ["O", "2a", 0.2208, 0.2438, 0.3459], ["O", "2a", 0.2987, 0.502, 0.9588], ["O", "2a", 0.3386, 0.4313, 0.198], ["O", "2a", 0.4003, 0.0312, 0.41], ["O", "2a", 0.5308, 0.0488, 0.7351], ["O", "2a", 0.5096, 0.2545, 0.6133], ["O", "2a", 0.542, 0.3317, 0.0815], ["O", "2a", 0.5373, 0.2468, 0.8615], ["O", "2a", 0.5958, 0.1752, 0.3156], ["O", "2a", 0.7026, 0.4571, 0.9437], ["O", "2a", 0.7531, 0.0115, 0.9798], ["O", "2a", 0.8302, 0.188, 0.8021], ["O", "2a", 0.8505, 0.2524, 0.0705]], "relaxed_in": "r²SCAN", "starting_structure": "a calculated one from the Materials Project"}, "ground_state": {"method": "r²SCAN", "program": "our DFT code", "energy_above_hull_meV_per_atom": 54, "magnetic_order": "ferromagnetic", "kind_of_order_is_decided_in_this_method": false}, "notes_on_the_results": {"notes": ["The basins leave out 17% of the cell, where the density is under 0.001 electrons per bohr³.", "The remaining notes are on the crystal's structure and ground state.", "The magnetic order is undecided, since the lowest states are too close to rank with confidence.", "The gap depends on the order: in r²SCAN and on the same k-points, another state, with opposed spins and no net moment, has a gap that is 0.15 eV wider.", "Where a spin is spread over several atoms, as here, the gap in r²SCAN was typically about half of HSE06's in our tests.", "By the formula's charges, its Sb has a partly filled s shell, so in the real crystal those ions may split into two valences, and have no moments. In our tests the lowest forms of BaBiO₃, SrBiO₃ and BiO₂ had two Bi sites and no moments."]}, "run_times": {"this_property": ["Our DFT code, r²SCAN single point with Bader charges (46 atoms, 48 k-points, spin-polarised): 3.4 min on 16 vCPUs (AMD EPYC)."]}}